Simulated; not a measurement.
{"title": "Selective deposition: the packing of a layer of Hthd [2,2,6,6-tetramethyl-3,5-heptanedione (enol)] on bare Mo(110)", "series": [{"series": "Selective deposition: a layer of Hthd [2,2,6,6-tetramethyl-3,5-heptanedione (enol)] on each surface", "what_changes": "the surface"}, {"series": "Selective deposition: a layer of each inhibitor on bare Mo(110)", "what_changes": "the inhibitor"}], "layer": "a layer of C₁₁H₁₉O₂ from Hthd, held by C–Mo and O–Mo bonds", "equation": "Hthd → C₁₁H₁₉O₂* + ½ H₂", "notation": "A star marks what is bound to the surface.", "method": {"slab": "The slab was cut from the bulk crystal, with 4 atomic layers. The lowest 2 are held at the bulk's places. Its pattern was then repeated in a wider cell. For this record DFT relaxed all but the 44 held atoms of the slab's 88 (Mo₈₈), in a periodic cell of 12.96 by 13.34 Å at 117° (1.54 nm²) that is 27.5 Å high.", "dft": "Plane-wave PAW DFT, with a cutoff of 540 eV (around which the plane waves fade out), a 2×2 mesh of k-points shifted from Γ by 0.5 and 0.5 of a step, Gaussian smearing of 0.2 eV and a dipole correction. Each gas is one molecule in a box, at the same cutoff. Structures were converged on r²SCAN+rVV10's own forces, nearly always to 0.04 eV/Å, and to 0.1 unless a doubt says otherwise, by our optimiser, in which a learned potential only chooses the next point. Each energy is then a single point with a search for lower electronic states, magnetic ones included. The values in optB88-vdW, rev-vdW-DF2 and RPBE are such single points on r²SCAN+rVV10's structures, and not those methods' own minima or saddles. RPBE has no dispersion term, so can put a state that dispersion binds, as it does a large adsorbed molecule, far too high.", "form": "Its form is the product of a first reaction on the clean face: scission of its O–H bond. Our rule on r²SCAN+rVV10's rates picked it as the likeliest to last, of the forms that were calculated. The hydrogen that it leaves on the face is taken to go as H₂, with no barrier calculated. The fragment may well go on to lose more, which this layer leaves out.", "search": "Molecules were added one at a time, from 309 starts in all, which the potential PET-MAD (PET-MAD-S 1.6, learned from r²SCAN without spin), with D3(BJ) added, relaxed and ranked. The molecules could change their sites, and evenly spaced starts were tried too. The best were also annealed from 450 K with a second learned potential. At each listed coverage DFT took a few steps from the best few of each search, and relaxed the lowest. A lower packing may exist."}, "known_errors": ["This method's transition states missed our check against measurements: r²SCAN+rVV10 put 18 of 19, mostly of small molecules on silicon and metals, lower against the gas than experiments do, and was off by 0.38 eV on average (76% of their mean size, or 3.7 decades in a rate at 250 °C), and rev-vdW-DF2 by 0.30 eV (59%). A second check judged r²SCAN+rVV10's mean errors by pass marks that we fixed beforehand. Its measurements are mostly of small molecules, and its desorptions mostly of weakly bound ones, near 200 K. The 55 free-energy barriers to desorption from metals were 22% off, mostly too high, which passes, but is no better than guessing one value for all (rev-vdW-DF2 was 30% off, mostly too low, and misses). Without Au and Ag r²SCAN+rVV10's error is 32%, which would miss. The 31 on bare oxides and graphite were 18% off, which passes (rev-vdW-DF2 was 29% off, and misses). The 20 prefactors of desorption were 1.5 decades off, mostly too high, which only just passes, but is no better than guessing one value for all. The 16 free-energy barriers to a first reaction on metals were 26% off, mostly too low, which misses (rev-vdW-DF2 was 26% off, mostly too low, and misses). The 14 free-energy barriers to a layer's decomposition on metals were 51% off, mostly too high, which misses, and is no better than guessing one value for all (rev-vdW-DF2 was 50% off, and misses). The worst was four times too high, in a perfect layer that left its fragments no free site, and 3 more layers gave no value. The 10 chances that a precursor reacts at a collision were 4.2 decades off, too high in 8, which misses, and is no better than guessing one value for all (rev-vdW-DF2 was 4.0 decades off, too high in 8, and misses). About half of those references are our estimates from the dose that saturates a face, whereas the calculation is for its best site. The 12 chances that H₂ or CH₄ reacts at a collision with a metal were 1.6 decades off, too high in 12, which passes (rev-vdW-DF2 was 1.0 decades off, too high in 10, and passes). The 43 full layers' densities were 27% off, which misses. On metals the outcome was right for 42 of 43 molecules that react on heating, and 18 of 27 that leave whole, which misses. Another 5 of its slowest cases hadn't ended. No rate was checked for a precursor of Mo, Ru or Hf, on a native oxide, or for any precursor on a layer.", "Of 30 random early layers that were searched again, twice as hard and from another seed, 28 (nine on conductors) were compared in r²SCAN+rVV10, as the other two had since been given another form. The full layer's count changed in 10 (36%), by one molecule in seven and by two in three, so its density is rough. At the same coverage the mean energy of adding moved by 0.05 eV on average (4% of its mean size), either way. The first molecule's moved by over 0.1 eV in five, and by 0.69 eV (32%) at most.", "Every molecule takes one form, that of the first on the clean face, and counts only if it lies about as close to the face as that. Later reactions, such as further bonds to the face or cross-links, are left out, as are the barriers to adding each molecule. The cell holds a whole number of molecules, so the density comes in steps of 0.65 per nm². A real layer has disorder and gaps that so small a cell can't show.", "Energies are electronic ones, extrapolated to no smearing, with no zero-point, thermal or entropy terms and no spin–orbit coupling. They hold for this slab and coverage, and the slab's size wasn't varied for this case.", "These are calculated steps on ideal slabs, and no forecast of whether or where a film grows, even where the methods agree. A rule that we built on such steps called 22 of 50 published cases of selective deposition rightly (44%), where always saying “no selectivity” gets 25."], "coverages": {"about": "An energy of adding is the equation's, for each molecule that was added since the row before, and is negative where that is favourable. Heights are those of each molecule's top atom above the clean face's four highest heavy atoms. The hidden share and the widest opening (a circle's diameter) are of the molecules' van der Waals spheres, seen from straight above. The spacing is the mean distance to the nearest molecule's foot. Charges are Bader's, for each molecule's largest fragment. All but the energies are r²SCAN+rVV10's.", "in_order": [{"molecules": 0, "per_nm2": 0.0, "dipole_e_Å": 0.1, "work_function_eV": 4.76}, {"molecules": 1, "per_nm2": 0.7, "energy_of_adding_eV": {"r²SCAN+rVV10": -3.84, "rev-vdW-DF2": -3.44, "optB88-vdW": -3.49, "RPBE": -0.7}, "bonds_to_the_face": {"C–Mo": {"for_each_molecule": 4.0, "mean_Å": 2.31}, "O–Mo": {"for_each_molecule": 6.0, "mean_Å": 2.23}}, "heights_Å": [5.2], "spacing_Å": 13.0, "hidden_share": 0.36, "widest_opening_Å": 6.6, "charge_e": -1.83, "dipole_e_Å": 0.95, "work_function_eV": 3.76}, {"molecules": 2, "per_nm2": 1.3, "is": "the full layer", "bonds_to_the_face": {"C–Mo": {"for_each_molecule": 4.0, "mean_Å": 2.33}, "O–Mo": {"for_each_molecule": 5.0, "mean_Å": 2.19}}, "heights_Å": [5.4, 5.4], "spacing_Å": 6.2, "hidden_share": 0.71, "widest_opening_Å": 4.1, "charge_e": -1.92, "dipole_e_Å": 1.27, "work_function_eV": 3.37}, {"molecules": 3, "per_nm2": 2.0, "is": "one more than the full layer", "bonds_to_the_face": {"C–Mo": {"for_each_molecule": 2.7, "mean_Å": 2.28}, "O–Mo": {"for_each_molecule": 4.7, "mean_Å": 2.23}}, "heights_Å": [5.2, 5.2, 6.4], "spacing_Å": 5.9, "hidden_share": 0.96, "widest_opening_Å": 1.2, "charge_e": -1.6, "dipole_e_Å": 1.6, "work_function_eV": 2.96}]}, "full_layer": {"criterion": "By our own criterion the layer is full once further molecules would each gain over 2.0 eV less than the first, on average. That is, roughly and within bounds of our own, how much more weakly a molecule could bind and still be taken up and stay at 200 °C.", "molecules": 2, "per_nm2": 1.3, "count_by_each_method_among_the_listed_coverages": {"r²SCAN+rVV10": 2, "rev-vdW-DF2": 2, "optB88-vdW": 3, "RPBE": 2}}, "values": [{"quantity": "the energy of adding the first molecule", "eV": {"r²SCAN+rVV10": -3.84, "rev-vdW-DF2": -3.44, "optB88-vdW": -3.49, "RPBE": -0.7}, "agreement": "The slab's 3 methods with dispersion agree on the sign, and span 0.40 eV, or 10% of r²SCAN+rVV10's value. RPBE, without dispersion, has the same sign as r²SCAN+rVV10."}, {"quantity": "the mean energy of adding a molecule, up to the full layer", "eV": {"r²SCAN+rVV10": -3.82, "rev-vdW-DF2": -3.43, "optB88-vdW": -3.53, "RPBE": -0.54}, "agreement": "The slab's 3 methods with dispersion agree on the sign, and span 0.39 eV, or 10% of r²SCAN+rVV10's value. RPBE, without dispersion, has the same sign as r²SCAN+rVV10."}], "notes": ["On a 3×3 mesh of k-points, r²SCAN+rVV10 moves the first molecule's energy by -0.01 eV (0%).", "On a 3×3 mesh of k-points, r²SCAN+rVV10 moves the full layer's mean energy by -0.01 eV (0%)."], "structure": {"about": "The full layer as r²SCAN+rVV10 relaxed it, in Å, without the hydrogens on carbon. The vacuum lies along +z.", "cell_in_the_plane": [[12.96, 0.0], [-6.1, 11.86]], "molecules": ["C 5.45 8.74 16.69; C 6.61 8.12 15.92; C 6.15 6.76 15.39; C 7.82 7.89 16.84; C 7.04 9.01 14.76; O 8.21 8.57 14.10; C 6.83 10.46 14.73; C 7.79 11.58 14.72; O 9.07 11.22 14.24; C 7.88 12.45 15.99; C 8.40 11.57 17.14; C 6.52 13.03 16.36; C 8.86 13.61 15.81", "C 9.03 2.01 16.68; C 7.87 2.65 15.92; C 8.33 4.00 15.39; C 6.67 2.88 16.85; C 7.43 1.76 14.75; O 6.26 2.22 14.10; C 7.63 0.31 14.71; C 6.65 -0.80 14.71; O 5.36 -0.42 14.27; C 6.57 -1.68 15.98; C 6.08 -0.79 17.14; C 7.93 -2.27 16.33; C 5.57 -2.82 15.81"], "atoms_of_the_face_that_they_are_bonded_to": "Mo 8.13 1.58 12.72; Mo 1.56 10.75 12.71; Mo 5.76 3.75 12.65; Mo 5.23 1.05 12.69; Mo -1.18 10.23 12.61; Mo 2.71 0.56 12.60; Mo -3.71 9.74 12.69; Mo 8.73 7.03 12.65; Mo -0.04 0.03 12.71; Mo 6.35 9.19 12.72"}, "run_times": ["search for a layer's packing with the learned potential PET-MAD and D3(BJ), 4 runs (120 to 216 atoms): 543 to 1,043 s each on 32 vCPUs (AMD EPYC).", "r²SCAN+rVV10 relaxation, with the learned potential PET-MAD choosing the steps, 3 runs (88 to 120 atoms): 124 to 643 s each on 16 vCPUs (AMD EPYC, Intel Xeon).", "r²SCAN+rVV10 single point, with a search for lower electronic states, 7 runs (88 to 216 atoms): 877 to 2,903 s each on 16 vCPUs (AMD EPYC, Intel Xeon).", "anneals by molecular dynamics, and relaxations with a learned potential, and not DFT, 4 runs (120 to 216 atoms): 52 to 199 s each on one shared H100.", "r²SCAN+rVV10 start of a relaxation, with the learned potential PET-MAD choosing the steps, 20 runs (120 to 216 atoms): 187 to 2,373 s each on 16 vCPUs (AMD EPYC, Intel Xeon).", "r²SCAN+rVV10 relaxation of a molecule in the DFT code, with the learned potential PET-MAD choosing the steps (33 atoms): 61 s on 16 vCPUs (Intel Xeon).", "r²SCAN+rVV10 single point of a molecule in the DFT code, with a search for lower electronic states (33 atoms): 50 s on 16 vCPUs (AMD EPYC).", "r²SCAN+rVV10 relaxation of a molecule in the DFT code, with the learned potential PET-MAD choosing the steps (2 atoms): 11 s on 8 vCPUs (AMD EPYC).", "r²SCAN+rVV10 single point of a molecule in the DFT code, with a search for lower electronic states (2 atoms): 20 s on 8 vCPUs (AMD EPYC).", "search for a layer's weakest molecule with the learned potential PET-MAD and D3(BJ) (152 atoms): 29 s on 16 vCPUs (Intel Xeon).", "rev-vdW-DF2 single point, with a search for lower electronic states, 5 runs (88 to 184 atoms): 463 to 1,889 s each on 16 vCPUs (AMD EPYC, Intel Xeon).", "optB88-vdW single point, with a search for lower electronic states, 5 runs (88 to 184 atoms): 555 to 2,259 s each on 16 vCPUs (AMD EPYC, Intel Xeon).", "RPBE single point, with a search for lower electronic states, 5 runs (88 to 184 atoms): 560 to 2,286 s each on 16 vCPUs (AMD EPYC, Intel Xeon).", "rev-vdW-DF2 single point of a molecule in the DFT code, with a search for lower electronic states (33 atoms): 84 s on 16 vCPUs (Intel Xeon).", "optB88-vdW single point of a molecule in the DFT code, with a search for lower electronic states (33 atoms): 25 s on 16 vCPUs (AMD EPYC).", "RPBE single point of a molecule in the DFT code, with a search for lower electronic states (33 atoms): 21 s on 16 vCPUs (AMD EPYC).", "rev-vdW-DF2 single point of a molecule in the DFT code, with a search for lower electronic states (2 atoms): 18 s on 8 vCPUs (AMD EPYC).", "optB88-vdW single point of a molecule in the DFT code, with a search for lower electronic states (2 atoms): 16 s on 8 vCPUs (AMD EPYC).", "RPBE single point of a molecule in the DFT code, with a search for lower electronic states (2 atoms): 9 s on 8 vCPUs (AMD EPYC).", "r²SCAN+rVV10 single point, with a search for lower electronic states, 3 runs (88 to 152 atoms): 683 to 1,250 s each on 32 vCPUs (AMD EPYC, Intel Xeon)."]}